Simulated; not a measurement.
{"formula": "Ru4GaAl3", "space_group": "Pmmm", "property": "plasma frequency and Fermi velocity", "method": {"name": "r²SCAN", "program": "The DFT code and BoltzTraP2 26.3.1", "known_error": "In our tests on 28 metals, its plasma frequencies missed the measured ones by 13% in the median and were mostly too high, most of all in the magnets Fe and FeSn, at 1.7 and 2.6 times the measured."}, "notes": ["BoltzTraP2 interpolated the bands from 5760 irreducible k-points. The sums over the Fermi surface are at 300 K, without spin–orbit coupling. The plasma frequency is Drude's, unscreened. All electrons are taken to have one mean free path λ, which isn't calculated. Correlations that make electrons heavier are left out."], "values": {"plasma_frequency_eV": 6.91, "rms_fermi_velocity_1e5_m_per_s": 5.52, "resistivity_times_mean_free_path_1e-16_ohm_m2": 6.45, "lowest_plasma_frequency_eV": 6.2, "highest_plasma_frequency_eV": 7.39, "resistivity_times_mean_free_path_along_best_axis_1e-16_ohm_m2": 5.55, "resistivity_times_mean_free_path_along_worst_axis_1e-16_ohm_m2": 7.82}, "structure": {"cell": {"a": 2.986, "b": 4.221, "c": 8.446}, "sites": [["Ru", "1a", 0, 0, 0], ["Ru", "1c", 0, 0, 0.5], ["Ru", "2r", 0, 0.5, 0.2493], ["Ga", "1f", 0.5, 0.5, 0], ["Al", "1h", 0.5, 0.5, 0.5], ["Al", "2s", 0.5, 0, 0.2525]], "relaxed_in": "r²SCAN", "starting_structure": "a calculated one from the Alexandria database"}, "ground_state": {"method": "r²SCAN", "program": "dft", "energy_above_hull_meV_per_atom": 1, "magnetic_order": "none"}, "notes_on_the_results": {"notes": ["The plasma frequency is 7.39 eV along a, 7.08 along b and 6.20 along c, with a root mean square of 6.91. On their own k-mesh, these sums have 0.80 states per eV and atom at the Fermi level.", "The resistivity times λ is 5.55 × 10⁻¹⁶ Ω m² along a, 6.39 along b and 7.82 along c, with a harmonic mean of 6.45."]}, "run_times": {"this_property": ["r²SCAN single point with band energies (8 atoms, 420 k-points, bands at 130 k-points): 18 s on 4 vCPUs (AMD EPYC).", "r²SCAN single point with band energies, 12 runs (8 atoms, 420 k-points): from 9 s (bands at 336 k-points) to 33 s (bands at 1,440 k-points) on 16 vCPUs (AMD EPYC), summing to 3.0 min.", "BoltzTraP2, band interpolation and Boltzmann transport, 4 runs (8 atoms, 8 bands): from 7 s (130 irreducible k-points) to 38 s (2,112 irreducible k-points) on 4 vCPUs (AMD EPYC), summing to 66 s.", "BoltzTraP2, band interpolation and Boltzmann transport (8 atoms, 8 bands, 5,760 irreducible k-points): 2.3 min on 32 vCPUs (AMD EPYC).", "Together these used 2.1 vCPU-hours."]}}